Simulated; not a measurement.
{"formula": "ScBi", "space_group": "Fm-3m", "property": "Seebeck coefficient against doping and temperature", "of": {"carriers": "electrons"}, "method": {"name": "Boltzmann equation at a constant relaxation time, on HSE06's bands with spin–orbit coupling, as our own script fitted them to its levels and r²SCAN's", "program": "The DFT code and BoltzTraP2 26.3.1", "known_error": "In our tests on five undoped semimetals at 300 K, it had the wrong sign in two, and missed the measured coefficients by 8 to 79 μV/K, while it gave another, Fe₂VAl, a false gap of about 1 eV. In later tests with the DFT code on ScAs and WSi₂, whose bands overlap by over 1 eV, it had the right signs, and missed their small coefficients by up to 7 μV/K. Our only test on a doped crystal whose bands overlap by over 0.1 eV in r²SCAN was Cu₃SbSe₄, which is really a semiconductor, and there it missed measured coefficients by up to 370 μV/K."}, "notes": ["Each mass is that of one parabolic band with as many electrons and the same conductivity or Seebeck coefficient. Those are of the electrons alone, and count the undoped crystal's own among them.", "While one sign of carrier conducts, the coefficient depends on how the relaxation time changes with energy, and not on its length. The second set of values has scattering in proportion to the density of states, which in doped crystals missed measurements by more, nearly always falling short, and sometimes had the wrong sign. Among undoped semimetals it had the measured sign in CoSi, NbP, NbAs, TaAs and ScAs, but on r²SCAN's bands not in Fe₂VAl.", "Doping only moves the Fermi level in the static crystal's bands, which is crude at 10²¹ per cm³. Phonon drag and polarons are left out, and whether the crystal can be so doped or so heated isn't calculated.", "The remaining notes are on the crystal's structure and ground state.", "A real form can lie above another if it is made at high pressure or temperature. DFT can also misrank two forms, as r²SCAN puts rutile above anatase, and hcp Co above bcc."], "caution": "Some of these results are doubtful; see the notes after them.", "values": {"net_doping_per_cm3": [1e+18, 1e+19, 1e+20, 1e+21], "seebeck_coefficient_microvolt_per_K": {"300 K": [-6, -6, -6, -5], "600 K": [-10, -10, -11, -11], "900 K": [-14, -14, -15, -17]}, "seebeck_coefficient_with_scattering_by_density_of_states_microvolt_per_K": {"300 K": [0, 0, 0, 6], "600 K": [3, 3, 4, 10], "900 K": [7, 7, 7, 12]}, "conductivity_over_relaxation_time_1e18_per_ohm_m_s": {"300 K": [150, 150, 160, 180], "600 K": [150, 150, 160, 170], "900 K": [160, 160, 160, 170]}, "undoped_seebeck_coefficient_microvolt_per_K": {"300 K": -6, "600 K": -10, "900 K": -14}, "undoped_seebeck_coefficient_with_scattering_by_density_of_states_microvolt_per_K": {"300 K": 0, "600 K": 3, "900 K": 7}, "undoped_conductivity_over_relaxation_time_1e18_per_ohm_m_s": {"300 K": 150, "600 K": 150, "900 K": 160}, "undoped_carriers_of_each_sign_per_cm3": {"300 K": 8e+20, "600 K": 8.2e+20, "900 K": 8.5e+20}, "fermi_level_above_the_conduction_band_bottom_eV": {"300 K": [0.47, 0.47, 0.49, 0.64], "600 K": [0.46, 0.47, 0.48, 0.63], "900 K": [0.46, 0.46, 0.48, 0.63]}, "conductivity_mass_in_electron_masses": {"300 K": [0.28, 0.28, 0.29, 0.35], "600 K": [0.29, 0.29, 0.3, 0.36], "900 K": [0.3, 0.3, 0.31, 0.37]}, "seebeck_mass_in_electron_masses": {"300 K": [0.65, 0.65, 0.66, 0.58], "600 K": [0.63, 0.63, 0.64, 0.63], "900 K": [0.64, 0.64, 0.64, 0.68]}, "highest_power_factor_over_relaxation_time_1e10_W_per_m_K2_s": {"300 K": 0.58, "600 K": 1.9, "900 K": 5.1}, "doping_at_that_power_factor_per_cm3": {"300 K": 3e+20, "600 K": 1e+21, "900 K": 1e+21}, "seebeck_coefficient_at_that_power_factor_microvolt_per_K": {"300 K": -6, "600 K": -11, "900 K": -17}, "overlap_of_these_bands_eV": 1.36}, "structure": {"cell": {"a": 5.983}, "sites": [["Sc", "4a", 0, 0, 0], ["Bi", "4b", 0.5, 0.5, 0.5]], "relaxed_in": "r²SCAN+rVV10", "starting_structure": "a calculated one from the Materials Project"}, "ground_state": {"method": "r²SCAN+rVV10", "program": "dft", "energy_above_hull_meV_per_atom": 6, "magnetic_order": "none"}, "notes_on_the_results": {"notes": ["The bands are r²SCAN's, corrected by a fit to HSE06's own levels at 78 k-points. Near the edges the fit misses a point that is left out of it by about 20 meV, on average.", "The bands have an overlap of 1.36 eV, against an overlap of 1.10 eV in r²SCAN with spin–orbit coupling. A narrow gap or an overlap can change much with the method, and these results with it.", "Within 0.3 eV of their bottom, the conduction bands have minima at X (3 valleys). Near the valence band's top the fit misses one of HSE06's own levels by 50 meV. Valleys with a barrier of under 15 meV between them count as one.", "BoltzTraP2 interpolated the bands from 616 k-points that symmetry leaves distinct, and misses further points in and around the overlap by about 1 meV.", "If the real crystal has a gap, even HSE06 may leave it too narrow or closed, since the structure was relaxed without one, which can move the bonds that set it.", "The undoped crystal's own electrons and holes change the coefficient by 10 μV/K or more up to 10²¹ per cm³ at 300 K, up to 10²¹ at 600 K and up to 10²¹ at 900 K, and the second set's often at heavier doping and lower temperature too. Those values hang on the overlap, and on giving electrons and holes the same relaxation time.", "The undoped values hang on the overlap, and the coefficient above all on the assumption that electrons and holes have the same relaxation time. At 600 and 900 K the two sets disagree even in its sign, so the bands alone don't settle it.", "The highest power factor is sought among the dopings of 10¹⁷ to 10²¹ per cm³ that give the coefficient the carriers' own sign, and leave the Fermi level within 0.5 eV of the overlap. At 600 and 900 K it is still rising at one of those limits. At 300, 600 and 900 K its coefficient is under 100 μV/K in size, so the carriers' own conduction of heat would leave a poor thermoelectric.", "The remaining notes are on the crystal's structure and ground state.", "The crystal lies 6 meV per atom above another structure of this formula, one from our own calculations in space group P6_3/mmc.", "Spin–orbit coupling takes the ground state's density of states at the Fermi level from 0.16 to 0.19 per eV per atom."]}, "run_times": {"this_property": ["r²SCAN single point, 2 runs (2 atoms): 4 s (6×6×6 k-mesh) and 6 s (16×16×16 k-mesh) on 4 vCPUs (AMD EPYC).", "r²SCAN single point with band energies (2 atoms, 9×9×9 k-mesh, bands at 145 k-points): 5 s on 4 vCPUs (AMD EPYC).", "r²SCAN+SOC single point with band energies, 7 runs (2 atoms, 1,024 k-points): from 6 s (bands at 10 k-points) to 26 s (bands at 241 k-points) on 4 vCPUs (AMD EPYC), summing to 92 s.", "Gaussian-process model of a hybrid's correction to the bands, 4 runs: 2 to 3 s each on 4 vCPUs (AMD EPYC), summing to 9 s.", "HSE06+SOC single point with band energies, 3 runs (2 atoms, 5×5×5 k-mesh, light settings): from 2.1 min (bands at 20 k-points) to 3.2 min (bands at 28 k-points) on 16 vCPUs (AMD EPYC), summing to 7.7 min.", "BoltzTraP2, band interpolation and Boltzmann transport (2 atoms, 8 bands, 616 irreducible k-points): 47 s on 4 vCPUs (AMD EPYC).", "BoltzTraP2, band interpolation and search for valleys (2 atoms, 8 bands, 616 irreducible k-points): 43 s on 4 vCPUs (AMD EPYC).", "Together these used 2.3 vCPU-hours."]}}